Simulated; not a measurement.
{"formula": "Al2O3", "space_group": "R-3c", "property": "a dopant's or impurity's charge states, levels and formation energy", "of": {"defect": "Ru on Al's site"}, "series": ["Guests on Al's site in Al2O3 (R-3c)", "Ru on Al's site in different crystals"], "results": {"r²SCAN": {"method": {"name": "r²SCAN supercell at one k-point, searched from several starting structures in PBEsol, corrected for its size, and set against HSE06's band edges, with the energies of the states that are stable or nearly so from a larger supercell of 190 atoms", "program": "VASP 6.6.1 for the supercells and the alignment of the band edges, and our DFT code for the host's permittivities, gap in HSE06 and competing phases, with our own scripts for the search, the relaxations and the size correction", "known_error": "As it's run here, against 33 measured levels of 4d and 5d metals on a site (21 in Si or Ge), this method was 0.18 eV off on average, or 14% of the gap (35% at worst), and mostly too high, where guessing mid-gap is 26% off. Any that it didn't find in the gap (5) count as at its edge. That passed our mark. The tests of the method as it's run here weren't blind: the calculation, and our rules for which values count, were refined after results on those cases had been seen, though nothing was fitted to them. Formation energies were checked only for 8 interstitial 3d metals in Si, and were 0.43 eV (16%) from measured ones on average, and mostly too low.", "formation_energies": "They are VASP's, all lowered by 0.16 eV, which is our DFT code's difference from it on single points at a charge of 0, each with its own elements. That is because VASP's PAW files here are lighter. At a charge of −5 the shifted energy still lies about 0.13 eV above our DFT code's."}, "values": {"host_band_gap_in_HSE06_eV": 8.11, "stable_charges": [2, 1, 0, -1, -5], "transition_levels": [{"charges": "+2/+1", "above_valence_band_eV": 1.82, "below_conduction_band_eV": 6.29}, {"charges": "+1/0", "above_valence_band_eV": 2.99, "below_conduction_band_eV": 5.12}, {"charges": "0/-1", "above_valence_band_eV": 4.54, "below_conduction_band_eV": 3.57}, {"charges": "-1/-5", "above_valence_band_eV": 7.84, "below_conduction_band_eV": 0.27}], "formation_energy_with_fermi_level_at_valence_band_top_eV": {"+3": -3.26, "+2": -3.31, "+1": -1.48, "0": 1.51, "-1": 6.05, "-2": 14.04, "-3": 22.06, "-4": 29.82, "-5": 37.42}, "formation_energy_with_fermi_level_in_mid_gap_eV": 1.51, "growth_for_these_energies": {"favours_the_defect": "most", "chemical_potentials_from_elements_at_0_K_eV": {"Ru": 0.0, "Al": -5.57}, "in_equilibrium_with": ["elemental Ru", "solid RuO₂ from the Materials Project"]}, "unpaired_electrons": {"+2": 3, "+1": 2, "0": 1, "-1": 0, "-5": 0}, "capture_of_a_carrier": {"charge_before": -1, "captures": "hole", "zero_phonon_line_eV": 4.54, "relaxation_energy_eV": 1.16, "mean_phonon_energy_meV": 87, "huang_rhys_factor": 13.3, "classical_barrier_to_nonradiative_capture_eV": 2.45, "emission_peak_if_radiative_eV": 3.38, "emission_width_at_300_K_eV": 0.78}}, "bader_charges": {"method": "Bader's partition of r²SCAN's density in our DFT code, on VASP's structures and spins, in units of e. They are usually much smaller than formal charges.", "by_the_cell's_charge": {"+2": {"guest": 2.17, "atom_that_it_replaces": 2.6, "nearest_neighbours": [{"element": "O", "count": 6, "mean_charge": -1.41, "in_the_perfect_crystal": -1.73}]}, "+1": {"guest": 1.88, "atom_that_it_replaces": 2.6, "nearest_neighbours": [{"element": "O", "count": 6, "mean_charge": -1.49, "in_the_perfect_crystal": -1.73}]}, "0": {"guest": 1.5, "atom_that_it_replaces": 2.6, "nearest_neighbours": [{"element": "O", "count": 6, "mean_charge": -1.56, "in_the_perfect_crystal": -1.73}]}, "−1": {"guest": 1.02, "atom_that_it_replaces": 2.6, "nearest_neighbours": [{"element": "O", "count": 6, "mean_charge": -1.61, "in_the_perfect_crystal": -1.73}]}, "−5": {"guest": -1.52, "atom_that_it_replaces": 2.6, "nearest_neighbours": [{"element": "Al", "count": 2, "mean_charge": 2.5, "in_the_perfect_crystal": 2.6}, {"element": "O", "count": 3, "mean_charge": -1.65, "in_the_perfect_crystal": -1.73}]}}}, "second_code": {"method": "Our DFT code repeated the stable states in r²SCAN as single points on VASP's structures and spins, with its own PAW files and its own energies of the elements. It then searched each for a lower electronic state, with the spin free and the atoms held. The structures, the band edges, any change in a larger supercell and any hydrogen-like estimate are taken from the first calculation, so those aren't checked.", "levels_above_valence_band": {"(+2/+1)": {"VASP_eV": 1.82, "dft_eV": 1.86, "difference_as_percent_of_the_gap": 0.5}, "(+1/0)": {"VASP_eV": 2.99, "dft_eV": 3.04, "difference_as_percent_of_the_gap": 0.6}, "(0/−1)": {"VASP_eV": 4.54, "dft_eV": 4.58, "difference_as_percent_of_the_gap": 0.4}, "(−1/−5)": {"VASP_eV": 7.84, "dft_eV": 7.8, "difference_as_percent_of_the_gap": -0.5}}, "formation_energy_from_the_elements_in_mid_gap": {"VASP_eV": 7.24, "dft_eV": 7.08, "difference_as_percent": -2.2}, "search_by_charge": {"+2": "It found no state more than 0.05 eV lower.", "+1": "It found no state more than 0.05 eV lower.", "0": "It found no state more than 0.05 eV lower.", "−1": "It found no state more than 0.05 eV lower.", "−5": "It found no state more than 0.05 eV lower."}}, "g0w0": {"method": "Our DFT code ran G₀W₀ from r²SCAN, without spin–orbit coupling, on the host's own cell, with a k-mesh of 3×3×3, and on the defect's closed shells, with the supercell's 80 sites and one k-point. A closed shell's quasiparticle gives the level with the atoms held, and our own code corrects that for the cell's size, taking its charge as a point. VASP's energy of the relaxation that follows is added where an electron leaves, and subtracted where one arrives. A level that takes several electrons at once is the mean of its steps. These levels weren't converged in the cell's size or checked against measurements, and a d or f level can depend strongly on the functional from which G₀W₀ starts.", "host's_gap_eV": 9.68, "levels": {"(0/−1)": {"r²SCAN's_level_as_percent_of_HSE06's_gap": 56, "G₀W₀'s_level_above_its_valence_band_eV": 5.3, "as_percent_of_its_gap": 55, "steps": [{"from_charge": -1, "to_charge": 0, "G₀W₀'s_level_with_the_atoms_held_eV": 4.17, "r²SCAN's_relaxation_energy_eV": 1.16, "change_in_a_larger_supercell_eV": -0.04}]}, "(−1/−5)": {"r²SCAN's_level_as_percent_of_HSE06's_gap": 97, "G₀W₀'s_level_above_its_valence_band_eV": 8.57, "as_percent_of_its_gap": 89, "steps": [{"from_charge": -1, "to_charge": -2, "G₀W₀'s_level_with_the_atoms_held_eV": 10.05, "r²SCAN's_relaxation_energy_eV": 1.25, "change_in_a_larger_supercell_eV": -0.14}, {"from_charge": -3, "to_charge": -2, "G₀W₀'s_level_with_the_atoms_held_eV": 5.52, "r²SCAN's_relaxation_energy_eV": 3.19, "change_in_a_larger_supercell_eV": 0.04}, {"from_charge": -3, "to_charge": -4, "G₀W₀'s_level_with_the_atoms_held_eV": 10.68, "r²SCAN's_relaxation_energy_eV": 2.41, "change_in_a_larger_supercell_eV": 0.22}, {"from_charge": -5, "to_charge": -4, "G₀W₀'s_level_with_the_atoms_held_eV": 7.26, "r²SCAN's_relaxation_energy_eV": 1.22, "change_in_a_larger_supercell_eV": -0.08}]}}}}, "HSE06": {"method": {"name": "HSE06 supercell at one k-point, with the atoms relaxed from where r²SCAN left them after a search in PBEsol, and corrected for its size, with r²SCAN's changes of energy in a larger supercell of 190 atoms", "program": "Our DFT code, after the semilocal runs in VASP 6.6.1, with our own scripts for the search, the relaxations and the size correction", "known_error": "As it's run here, against 33 measured levels of 4d and 5d metals on a site (21 in Si or Ge), this method was 0.12 eV off on average, or 10% of the gap (32% at worst), and mostly too high, where guessing mid-gap is 26% off. Any that it didn't find in the gap (6) count as at its edge. That passed our mark. The tests of the method as it's run here weren't blind: the calculation, and our rules for which values count, were refined after results on those cases had been seen, though nothing was fitted to them."}, "values": {"host_band_gap_eV": 8.12, "stable_charges": [2, 1, 0, -1, -5], "further_charges_may_be_stable": true, "transition_levels": [{"charges": "+2/+1", "above_valence_band_eV": 1.4, "below_conduction_band_eV": 6.72}, {"charges": "+1/0", "above_valence_band_eV": 2.68, "below_conduction_band_eV": 5.44}, {"charges": "0/-1", "above_valence_band_eV": 4.36, "below_conduction_band_eV": 3.76}, {"charges": "-1/-5", "above_valence_band_eV": 7.76, "below_conduction_band_eV": 0.36}], "capture_of_a_carrier": {"charge_before": -1, "captures": "hole", "zero_phonon_line_eV": 4.36, "relaxation_energy_eV": 1.07, "mean_phonon_energy_meV": 91, "huang_rhys_factor": 11.8, "classical_barrier_to_nonradiative_capture_eV": 2.54, "emission_peak_if_radiative_eV": 3.29, "emission_width_at_300_K_eV": 0.76}}}, "DD-RSH-CAM": {"method": {"name": "DD-RSH-CAM supercell at one k-point, with the atoms relaxed from where r²SCAN left them after a search in PBEsol, and corrected for its size, with r²SCAN's changes of energy in a larger supercell of 190 atoms", "program": "Our DFT code, after the semilocal runs in VASP 6.6.1, with our own scripts for the search, the relaxations and the size correction", "known_error": "As it's run here, against 31 measured levels of 4d and 5d metals on a site (21 in Si or Ge), this method was 0.17 eV off on average, or 13% of the gap (32% at worst), and mostly too high, where guessing mid-gap is 25% off. Any that it didn't find in the gap (6) count as at its edge. That passed our mark. It gave no value for 2 more. The tests of the method as it's run here weren't blind: the calculation, and our rules for which values count, were refined after results on those cases had been seen, though nothing was fitted to them."}, "values": {"host_band_gap_eV": 9.99, "stable_charges": [3, 2, 1, 0, -1, -2, -5], "transition_levels": [{"charges": "+3/+2", "above_valence_band_eV": 0.25, "below_conduction_band_eV": 9.74}, {"charges": "+2/+1", "above_valence_band_eV": 2.37, "below_conduction_band_eV": 7.62}, {"charges": "+1/0", "above_valence_band_eV": 3.73, "below_conduction_band_eV": 6.26}, {"charges": "0/-1", "above_valence_band_eV": 5.56, "below_conduction_band_eV": 4.43}, {"charges": "-1/-2", "above_valence_band_eV": 9.07, "below_conduction_band_eV": 0.92}, {"charges": "-2/-5", "above_valence_band_eV": 9.23, "below_conduction_band_eV": 0.76}], "capture_of_a_carrier": {"charge_before": -1, "captures": "hole", "zero_phonon_line_eV": 5.56, "relaxation_energy_eV": 1.14, "mean_phonon_energy_meV": 93, "huang_rhys_factor": 12.2, "classical_barrier_to_nonradiative_capture_eV": 4.29, "emission_peak_if_radiative_eV": 4.42, "emission_width_at_300_K_eV": 0.79}}}}, "agreement": "The functionals r²SCAN, HSE06 and DD-RSH-CAM agree that this defect can turn positive (a donor level) or negative (an acceptor level), but not on its charges: in r²SCAN and HSE06 it is stable at a charge of +2, +1, 0, −1 and −5; in DD-RSH-CAM at +3, +2, +1, 0, −1, −2 and −5. A level counts here however deep it is, and needn't dope the crystal. Further charges may be stable in HSE06. Of the levels that can be compared, (+2/+1) differs most: r²SCAN, HSE06 and DD-RSH-CAM put it 22%, 17% and 24% of the way up their gaps, and differ by 7% of the gap. These results aren't independent: the hybrids start from r²SCAN's structures and spins, or from each other's, and try no other charge, and r²SCAN takes HSE06's band edges.", "formation_energy_from_the_elements_in_mid_gap": {"about": "The guest comes from its element at 0 K, and any atom that it replaces returns to its own, so no compound limits their chemical potentials. The Fermi level is in the middle of HSE06's gap, and each method has its own lowest charge there. The elements have r²SCAN's structures and magnetic orders in each method, but for weak moments and moves worth under 0.05 eV, and any change that r²SCAN found in a larger supercell is added in each. Unless it's noted otherwise, the r²SCAN and rev-vdW-DF2 values are VASP's, shifted by our DFT code's difference from it on single points in r²SCAN. The HSE06 value comes from the same code and supercells as its levels, with no dispersion forces. The rev-vdW-DF2 value comes from single points in VASP on r²SCAN's structures and spins, at each charge within 0.5 eV of the lowest in r²SCAN. HSE06's and rev-vdW-DF2's formation energies haven't been checked against measurements. HSE06's value rests on elemental Ru, and a hybrid is poorly suited to a metal with partly filled d bands.", "r²SCAN": {"program": "VASP, shifted towards our DFT code", "charge": 0, "energy_eV": 7.08}, "HSE06": {"program": "our DFT code", "charge": 0, "energy_eV": 6.39, "by_charge_with_fermi_level_at_valence_band_top_eV": {"+2": 2.31, "+1": 3.71, "0": 6.39, "−1": 10.76, "−5": 41.8}}, "rev-vdW-DF2": {"program": "VASP, shifted towards our DFT code", "charge": 0, "energy_eV": 7.29}, "agreement": {"on_the_sign": "they agree", "spread_eV": 0.9, "spread_as_percent_of_the_mean_size": 13}}, "explaining_quantities": {"about": "These are for the first supercell, and the charges that came out stable, except those whose energy is only an estimate. Each functional relaxes from the last one's structure, and stops once it's predicted to gain under 8 meV more (16 in r²SCAN, after its first step), so distances may be a few hundredths of an Å off its own minimum, or still the last one's. One k-point can split bonds that should be equal, by as much as 6% for a soft centre in a narrow gap, and so a splitting of that size doesn't show a real distortion. A guest's move off its site may be false too. Orbitals are Kohn–Sham ones at the supercell's one k-point, which misses the band edges, and count from that functional's own valence-band top with no correction for the cell's charge, so they aren't transition levels. The nearest atoms needn't all be bonded.", "host_band_edges_on_r²SCAN's_structure_with_the_mean_potentials_aligned": {"r²SCAN": {"valence_band_top_eV": 0.0, "conduction_band_bottom_eV": 7.15}, "HSE06": {"valence_band_top_eV": -0.88, "conduction_band_bottom_eV": 7.23}}, "host_static_permittivity_in_r²SCAN_principal_values": [9.4, 9.4, 11.4], "r²SCAN": {"moments_and_shares": "within VASP's atomic spheres", "nearest_atoms_of_the_replaced_atom_Å": {"O": [1.86, 1.86, 1.86, 1.97, 1.97, 1.97]}, "by_charge": {"+2": {"nearest_atoms_Å": {"O": [1.9, 1.9, 1.9, 1.99, 1.99, 1.99]}, "guest_off_its_site_Å": 0.04, "largest_move_of_a_host_atom_Å": 0.15, "the_cell's_moment_μB": 3, "moment_on_the_guest_μB": 2.1, "highest_filled_orbital": {"eV": -0.13, "percent_on_the_guest": 29}, "lowest_empty_orbital": {"eV": 1.5, "percent_on_the_guest": 72}}, "+1": {"nearest_atoms_Å": {"O": [1.94, 1.96, 1.99, 2.0, 2.02, 2.02]}, "guest_off_its_site_Å": 0.05, "largest_move_of_a_host_atom_Å": 0.11, "the_cell's_moment_μB": 2, "moment_on_the_guest_μB": 1.58, "highest_filled_orbital": {"eV": 1.58, "percent_on_the_guest": 76}, "lowest_empty_orbital": {"eV": 2.21, "percent_on_the_guest": 80}}, "0": {"nearest_atoms_Å": {"O": [2.01, 2.01, 2.02, 2.05, 2.05, 2.06]}, "guest_off_its_site_Å": 0.02, "largest_move_of_a_host_atom_Å": 0.15, "the_cell's_moment_μB": 1, "moment_on_the_guest_μB": 0.86, "highest_filled_orbital": {"eV": 2.52, "percent_on_the_guest": 83}, "lowest_empty_orbital": {"eV": 3.38, "percent_on_the_guest": 85}}, "-1": {"nearest_atoms_Å": {"O": [2.07, 2.08, 2.08, 2.09, 2.09, 2.09], "Al": [2.56]}, "guest_off_its_site_Å": 0.07, "largest_move_of_a_host_atom_Å": 0.19, "the_cell's_moment_μB": 0, "highest_filled_orbital": {"eV": 3.58, "percent_on_the_guest": 86}, "lowest_empty_orbital": {"eV": 6.89, "percent_on_the_guest": 78}}, "-5": {"nearest_atoms_Å": {"O": [1.98, 2.09, 2.4, 2.47], "Al": [2.28, 2.36, 2.46]}, "guest_off_its_site_Å": 0.92, "largest_move_of_a_host_atom_Å": 1.34, "the_cell's_moment_μB": 0, "highest_filled_orbital": {"eV": 4.84, "percent_on_the_guest": 82}, "lowest_empty_orbital": {"eV": 7.73, "percent_on_the_guest": 59}}}}, "HSE06": {"moments_and_shares": "Hirshfeld's and Voronoi's, in our DFT code", "nearest_atoms_of_the_replaced_atom_Å": {"O": [1.86, 1.86, 1.86, 1.97, 1.97, 1.97]}, "by_charge": {"+2": {"nearest_atoms_Å": {"O": [1.88, 1.88, 1.89, 1.96, 1.96, 1.96]}, "guest_off_its_site_Å": 0.06, "largest_move_of_a_host_atom_Å": 0.15, "the_cell's_moment_μB": 3, "moment_on_the_guest_μB": 2.05, "highest_filled_orbital": {"eV": -0.2, "percent_on_the_guest": 11}, "lowest_empty_orbital": {"eV": 2.74, "percent_on_the_guest": 62}}, "+1": {"nearest_atoms_Å": {"O": [1.93, 1.94, 1.97, 1.98, 1.99, 1.99]}, "guest_off_its_site_Å": 0.06, "largest_move_of_a_host_atom_Å": 0.11, "the_cell's_moment_μB": 2, "moment_on_the_guest_μB": 1.52, "highest_filled_orbital": {"eV": 1.3, "percent_on_the_guest": 60}, "lowest_empty_orbital": {"eV": 3.63, "percent_on_the_guest": 69}}, "0": {"nearest_atoms_Å": {"O": [2.0, 2.0, 2.0, 2.02, 2.03, 2.03]}, "guest_off_its_site_Å": 0.04, "largest_move_of_a_host_atom_Å": 0.13, "the_cell's_moment_μB": 1, "moment_on_the_guest_μB": 0.81, "highest_filled_orbital": {"eV": 2.29, "percent_on_the_guest": 69}, "lowest_empty_orbital": {"eV": 4.94, "percent_on_the_guest": 72}}, "-1": {"nearest_atoms_Å": {"O": [2.06, 2.06, 2.06, 2.06, 2.07, 2.07], "Al": [2.55]}, "guest_off_its_site_Å": 0.08, "largest_move_of_a_host_atom_Å": 0.17, "the_cell's_moment_μB": 0, "highest_filled_orbital": {"eV": 3.53, "percent_on_the_guest": 72}, "lowest_empty_orbital": {"eV": 8.62, "percent_on_the_guest": 63}}, "-5": {"nearest_atoms_Å": {"O": [1.97, 2.11, 2.39], "Al": [2.27, 2.35, 2.46]}, "guest_off_its_site_Å": 0.92, "largest_move_of_a_host_atom_Å": 1.35, "the_cell's_moment_μB": 0, "highest_filled_orbital": {"eV": 4.87, "percent_on_the_guest": 65}, "lowest_empty_orbital": {"eV": 8.96, "percent_on_the_guest": 32}}}}, "DD-RSH-CAM": {"moments_and_shares": "Hirshfeld's and Voronoi's, in our DFT code", "nearest_atoms_of_the_replaced_atom_Å": {"O": [1.86, 1.86, 1.86, 1.97, 1.97, 1.97]}, "by_charge": {"+3": {"nearest_atoms_Å": {"O": [1.86, 1.86, 1.87, 1.93, 1.93, 1.95]}, "guest_off_its_site_Å": 0.14, "largest_move_of_a_host_atom_Å": 0.21, "the_cell's_moment_μB": 2, "moment_on_the_guest_μB": 2.1, "highest_filled_orbital": {"eV": -0.28, "percent_on_the_guest": 0}, "lowest_empty_orbital": {"eV": 3.69, "percent_on_the_guest": 6}}, "+2": {"nearest_atoms_Å": {"O": [1.88, 1.88, 1.88, 1.95, 1.95, 1.95]}, "guest_off_its_site_Å": 0.06, "largest_move_of_a_host_atom_Å": 0.16, "the_cell's_moment_μB": 3, "moment_on_the_guest_μB": 2.22, "highest_filled_orbital": {"eV": -0.24, "percent_on_the_guest": 0}, "lowest_empty_orbital": {"eV": 4.98, "percent_on_the_guest": 65}}, "+1": {"nearest_atoms_Å": {"O": [1.93, 1.95, 1.97, 1.97, 1.98, 1.98]}, "guest_off_its_site_Å": 0.06, "largest_move_of_a_host_atom_Å": 0.12, "the_cell's_moment_μB": 2, "moment_on_the_guest_μB": 1.61, "highest_filled_orbital": {"eV": 1.05, "percent_on_the_guest": 56}, "lowest_empty_orbital": {"eV": 5.99, "percent_on_the_guest": 70}}, "0": {"nearest_atoms_Å": {"O": [2.0, 2.0, 2.0, 2.02, 2.02, 2.02]}, "guest_off_its_site_Å": 0.04, "largest_move_of_a_host_atom_Å": 0.13, "the_cell's_moment_μB": 1, "moment_on_the_guest_μB": 0.84, "highest_filled_orbital": {"eV": 2.02, "percent_on_the_guest": 67}, "lowest_empty_orbital": {"eV": 7.41, "percent_on_the_guest": 73}}, "-1": {"nearest_atoms_Å": {"O": [2.06, 2.06, 2.06, 2.06, 2.07, 2.07], "Al": [2.56]}, "guest_off_its_site_Å": 0.08, "largest_move_of_a_host_atom_Å": 0.17, "the_cell's_moment_μB": 0, "highest_filled_orbital": {"eV": 3.4, "percent_on_the_guest": 72}, "lowest_empty_orbital": {"eV": 11.05, "percent_on_the_guest": 21}}, "-2": {"nearest_atoms_Å": {"O": [2.1, 2.1, 2.13, 2.13, 2.22, 2.29], "Al": [2.53]}, "guest_off_its_site_Å": 0.04, "largest_move_of_a_host_atom_Å": 0.37, "the_cell's_moment_μB": 1, "moment_on_the_guest_μB": 0.81, "highest_filled_orbital": {"eV": 6.12, "percent_on_the_guest": 68}, "lowest_empty_orbital": {"eV": 11.14, "percent_on_the_guest": 2}}, "-5": {"nearest_atoms_Å": {"O": [1.96, 2.11, 2.36], "Al": [2.26, 2.34, 2.48]}, "guest_off_its_site_Å": 0.91, "largest_move_of_a_host_atom_Å": 1.36, "the_cell's_moment_μB": 0, "highest_filled_orbital": {"eV": 5.16, "percent_on_the_guest": 62}, "lowest_empty_orbital": {"eV": 11.1, "percent_on_the_guest": 10}}}}}, "structure": {"host": {"relaxed_in": "r²SCAN", "relaxed_by": "our DFT code", "cell": {"a": 4.759, "c": 12.996}, "sites": [["Al", "12c", 0, 0, 0.1481], ["O", "18e", 0.3064, 0, 0.25]], "starting_structure": "a measured one from the Crystallography Open Database"}, "defect_in_r²SCAN": {"supercell_vectors_Å": [[-4.759, -8.244, 0.0], [-9.519, 0.0, 0.0], [-4.759, -2.748, -8.664]], "the_16_nearest_atoms_from_the_guest_by_charge_Å": {"+2": [["O", 0.77, -1.49, -0.89], ["O", 0.91, 1.42, -0.89], ["O", -1.68, 0.09, -0.89], ["O", 1.49, 0.04, 1.31], ["O", -0.72, -1.31, 1.31], ["O", -0.78, 1.27, 1.31], ["Al", 0.0, 0.0, 2.76], ["Al", -0.01, -2.85, 0.45], ["Al", 2.47, 1.42, 0.45], ["Al", -2.47, 1.43, 0.45], ["O", -1.44, -2.74, -0.87], ["O", 3.1, 0.13, -0.87], ["O", -1.66, 2.62, -0.87], ["Al", 2.44, -1.36, -1.76], ["Al", -2.4, -1.43, -1.76], ["Al", -0.04, 2.8, -1.76]], "+1": [["O", 0.77, -1.53, -0.91], ["O", -1.72, 0.11, -0.92], ["O", 0.96, 1.49, -0.91], ["O", 1.5, 0.06, 1.33], ["O", -0.77, 1.3, 1.33], ["O", -0.73, -1.32, 1.35], ["Al", -0.01, 0.01, 2.72], ["Al", 0.0, -2.8, 0.44], ["Al", -2.43, 1.42, 0.44], ["Al", 2.44, 1.43, 0.43], ["O", -1.45, -2.73, -0.88], ["O", 3.1, 0.14, -0.88], ["O", -1.65, 2.64, -0.88], ["Al", 2.42, -1.35, -1.75], ["Al", -2.41, -1.4, -1.75], ["Al", -0.02, 2.8, -1.75]], "0": [["O", -1.79, 0.12, -0.91], ["O", 0.8, -1.61, -0.91], ["O", 0.99, 1.5, -0.91], ["O", 1.52, 0.03, 1.37], ["O", -0.74, -1.33, 1.38], ["O", -0.79, 1.31, 1.38], ["Al", 0.0, 0.0, 2.68], ["Al", 0.0, -2.77, 0.45], ["Al", 2.4, 1.4, 0.45], ["Al", -2.41, 1.39, 0.45], ["O", -1.46, -2.74, -0.86], ["O", 3.1, 0.12, -0.86], ["O", -1.65, 2.63, -0.86], ["Al", 2.41, -1.38, -1.72], ["Al", -2.4, -1.39, -1.72], ["Al", -0.01, 2.78, -1.72]], "-1": [["O", 0.8, -1.64, -0.98], ["O", 1.02, 1.52, -0.98], ["O", -1.83, 0.13, -0.98], ["O", -0.76, -1.38, 1.37], ["O", -0.82, 1.35, 1.37], ["O", 1.58, 0.03, 1.37], ["Al", 0.0, 0.0, 2.56], ["Al", 0.01, -2.73, 0.39], ["Al", -2.37, 1.36, 0.39], ["Al", 2.36, 1.37, 0.39], ["O", -1.46, -2.75, -0.92], ["O", 3.11, 0.11, -0.92], ["O", -1.65, 2.64, -0.92], ["Al", -2.39, -1.38, -1.76], ["Al", 2.39, -1.38, -1.76], ["Al", 0.0, 2.76, -1.76]], "-5": [["O", 1.64, -0.85, 0.72], ["O", -1.91, 0.81, -0.28], ["Al", 0.03, 0.55, -2.22], ["Al", 0.04, -2.04, 1.2], ["O", -0.79, -0.67, 2.16], ["Al", -0.15, -2.0, -1.42], ["O", 1.0, 2.24, -0.26], ["Al", 2.26, -0.67, -0.93], ["Al", -2.46, -0.73, -1.1], ["O", 1.51, 0.93, 2.25], ["O", -1.78, -2.26, -0.43], ["O", -1.13, -0.77, -2.56], ["O", -0.85, 1.99, 2.07], ["O", 1.77, 0.71, -2.53], ["Al", 2.26, 2.03, 1.1], ["Al", -0.06, 0.71, 3.16]]}}}, "notes": {"on all the methods": ["Charges from +3 to −5 were calculated, in a supercell of 80 atoms whose images lie 9.5 Å apart. There, at one mean-value k-point, away from Γ, VASP relaxed 118 defect structures with PBEsol, and then, with r²SCAN, the best at each charge that the defect held. A relaxation stops, often at its first step in the second functional, once it is predicted to gain under 4 meV more in the first or 8 meV in the second (16 after its first step), and that gain is counted. One that runs out of steps may have up to 50 meV left. The size correction (after Kumagai and Oba) uses a static permittivity of 9.4 to 11.4 by axis. Of the structures in PBEsol, 60 began from random distortions, at charges of +3, +2, +1, 0, −1, −2, −3, −4 and −5. Where PBEsol left other forms near the best there, the lowest few were relaxed in r²SCAN too. Last, six in PBEsol began from the best structure of a nearby charge. That stage found no clearly lower state that is counted.", "Only the nearest neighbours are listed, so longer bonds may be left out.", "Every value leaves out spin–orbit coupling, which in r²SCAN hardly changes the host's gap.", "The host was relaxed with its symmetry kept. On a coarser k-mesh that both codes took, VASP's gap with the supercell's PAW files differs from our DFT code's in HSE06 by −0.025 eV (−0.3%), and in DD-RSH-CAM by −0.117 eV (−1.2%). The conduction-band bottom is set by our DFT code's gap, so depths below it from VASP's cells would change by as much against VASP's own.", "DD-RSH-CAM's share of exact exchange comes from the electronic permittivity in r²SCAN, and wasn't made self-consistent. Fitted to the screening in the random-phase approximation on r²SCAN's bands, its inverse range is 1.56 Å⁻¹.", "The search can still miss a lower structure. In 91 settled defects of a random sample, twelve further random starting structures at each charge that they held lowered the least energy at some Fermi level by over 0.1 eV in 11, in r²SCAN's first supercell. The median of those falls was 0.4 eV (17% of the gap), and the largest 1.9 eV. Counting unstable charges too, 27 of 424 states fell by over 0.1 eV. This record's values include no such further random structures.", "To scale any error here, 0.1 eV is 1.2% of this crystal's gap in HSE06. The tests and other runs of ours that the methods' notes cite mostly used earlier builds of the programs."], "on r²SCAN": ["Aligned by the mean electrostatic potential, HSE06's valence-band top lies 0.88 eV below r²SCAN's, and its conduction-band bottom 0.07 eV above r²SCAN's, whose gap is 7.15 eV with the supercell's settings. Unless it is said below, a deep level stays put while those edges move, so its depth changes by that edge's shift.", "With r²SCAN, VASP also relaxed the states that are stable or nearly so in a larger supercell, of 190 atoms whose images lie 12.7 Å apart, and corrected them likewise. That changed their energies by +0.01 eV at +2, +0.01 eV at +1, −0.03 eV at 0, −0.07 eV at −1, −0.21 eV at −2, −0.18 eV at −3, +0.04 eV at −4 and −0.04 eV at −5. One more state was run in that cell, but at a charge of +3, a carrier that was held in the first cell didn't stay localised there by our test, which can be too strict, so its energy is less sure. The results include those changes, while the structures and the relaxation that follows a capture are the first cell's. Any other charge takes the change of the nearest one that was repeated. Counting from the valence-band top, the first cell alone gave (+2/+1) at 1.83 eV; (+1/0) at 3.02 eV; (0/−1) at 4.58 eV; (−1/−5) at 7.84 eV.", "The level (−1/−5) takes more than one electron at once (negative U), and there the charge −2 lies 0.15 eV higher, −3 lies 0.33 eV higher and −4 lies 0.24 eV higher.", "At a charge of −1, it has 6 O at 2.08 Å, where Al had 6 O at 1.86 to 1.97 Å. At a charge of 0, with one unpaired electron and 89% of the atoms' spin on one Ru, it has 6 O at 2.01 to 2.06 Å, where Al had 6 O at 1.86 to 1.97 Å. At a charge of +1, with two unpaired electrons and 82% of the atoms' spin on one Ru, it has 6 O at 1.94 to 2.02 Å, where Al had 6 O at 1.86 to 1.97 Å. At a charge of +2, with three unpaired electrons and 74% of the atoms' spin on one Ru, it has 6 O at 1.90 to 1.99 Å, where Al had 6 O at 1.86 to 1.97 Å. At a charge of −5, it has 3 O at 1.98 to 2.40 Å and 2 Al at 2.28 to 2.36 Å, where Al had 6 O at 1.86 to 1.97 Å (of which 3 O are now 2.47 to 2.99 Å away), and lies 0.9 Å off the site, and one O atom has moved 1.3 Å off its site.", "At a charge of −3 it or the atoms near it can rearrange, but the best such structure that was found misses being stable by 0.33 eV where it comes nearest: it has 5 O at 2.06 to 2.31 Å and 1 Al at 2.47 Å, where Al had 6 O at 1.86 to 1.97 Å and 1 Al at 2.65 Å (of which 1 O is now 2.80 Å away), and lies 0.3 Å off the site, and one O atom has moved 1.2 Å away from the defect's site.", "At a charge of −1 the defect can capture a hole from the valence-band top, which frees 4.54 eV. The atoms then move, by 1.0 amu^½ Å in mass-weighted distance, and give 1.16 eV to phonons, so the emission peaks at 3.38 eV. Of that relaxation, 0.50 eV is the correction for the cell's size, mostly for the ions' polarisation beyond it. The motion and its forces are only those within the cell. By the forces that set off that motion, the phonons' mean energy is 87 meV, and so the Huang–Rhys factor is 13. That makes the band 0.75 eV wide at half its height in the cold, and 0.78 eV at 300 K. The two states' parabolas cross 2.5 eV up, which is the classical barrier to capture without light. Any error in HSE06's gap passes into these energies. Stiff modes rule the phonons' mean energy, so the Huang–Rhys factor is a lower bound. This isn't the light of a transition within Ru's own d or f shells, which wasn't calculated. The hole is taken from its band's edge, though by this method it first traps itself in this crystal, by 0.80 eV, which would lower the zero-phonon line by as much. In our tests of an earlier version of this method in GaN, emission peaks were 0.15 to 0.9 eV too low, or 4 to 26% of its gap.", "Where Ru has a partly filled d or f shell, its levels are less sure, since r²SCAN misplaces such a shell. That near the conduction-band bottom, and at so high a charge, (−1/−5) may not lie in the gap at all, given the error of the correction for the cell's size. At a charge of −5 the correction for the cell's size is 3.8 eV. It takes the charge as a point, and hasn't been tested here at so high a charge, so what rests on that state is less sure than usual.", "O₂ is taken as no richer than at 1000 K and 1 bar, and all else is at 0 K. With the Fermi level less than 1.65 eV above the valence-band top, or less than 2.06 eV below the conduction-band bottom, its energy is below zero, so it would form until it had pushed the Fermi level back.", "The size correction reaches 3.8 eV in the first supercell, so the energy at a charge of +3, −4 and −5 is less sure. HSE06 often makes so wide a gap too narrow, by a few tenths of an eV or, in the widest, by over 2 eV, so levels may lie further from one edge or both than is given, and one just inside the true gap may be missed. The edges' error also passes into the formation energies of charged states, and of those with a shallow or localised carrier.", "The chemical potentials rest on energies at 0 K in r²SCAN, by our DFT code, of the elements, the host and any competing phases, each relaxed within its symmetry and searched for lower magnetic states in small cells. Those phases were picked from lists of known and predicted crystals by earlier calculations and learned potentials' estimates, so one may have been missed. Unmeasured cells that seem to be only the host with a little of the guest weren't counted."], "on HSE06": ["Our DFT code then relaxed the perfect cell and nine of the defect's structures in HSE06, on the same lattice. The perfect cell's atoms hardly moved. The valence-band top and the gap of 8.12 eV are HSE06's by our DFT code for the crystal's own cell, whose atoms were relaxed likewise, but on a k-mesh and with its symmetry kept. That widened the gap by 0.01 eV.", "At each structure's end our DFT code searched for a lower electronic state, with the net spin free. The atoms were held in that search, so it can miss a state that is lower only once they have moved. For the states that count it found none more than 0.03 eV lower.", "With r²SCAN, VASP also relaxed the states that are stable or nearly so in a larger supercell, of 190 atoms whose images lie 12.7 Å apart, and corrected them likewise. That changed their energies by +0.01 eV at +2, +0.01 eV at +1, −0.03 eV at 0, −0.07 eV at −1, −0.21 eV at −2, −0.18 eV at −3, +0.04 eV at −4 and −0.04 eV at −5. One more state was run in that cell, but at a charge of +3, a carrier that was held in the first cell didn't stay localised there by our test, which can be too strict, so its energy is less sure. HSE06 wasn't run in that cell, and its energies at those charges are given the same changes. Any other charge takes the change of the nearest one that was repeated.", "As the Fermi level rises through the gap, the defect's charge goes from +2 to +1, then 0, then −1, then −5. (+2/+1) lies 1.40 eV above the valence-band top and 6.72 eV below the conduction-band bottom. (+1/0) lies 2.68 eV above the valence-band top and 5.44 eV below the conduction-band bottom. (0/−1) lies 4.36 eV above the valence-band top and 3.76 eV below the conduction-band bottom. (−1/−5) lies 7.76 eV above the valence-band top and 0.36 eV below the conduction-band bottom. It takes more than one electron at once (negative U), and there the charge −2 lies 0.06 eV higher, −3 lies 0.36 eV higher and −4 lies 0.28 eV higher.", "Counting from the valence-band top, the study from r²SCAN's energies, in HSE06's gap of 8.11 eV on r²SCAN's structure, has (+2/+1) at 1.82 eV; (+1/0) at 2.99 eV; (0/−1) at 4.54 eV; (−1/−5) at 7.84 eV.", "At a charge of −1, it has 6 O at 2.06 Å, where Al had 6 O at 1.86 to 1.97 Å. At a charge of 0, with one unpaired electron and 81% of the atoms' spin on one Ru, it has 6 O at 2.00 to 2.03 Å, where Al had 6 O at 1.86 to 1.97 Å. At a charge of +1, with two unpaired electrons and 76% of the atoms' spin on one Ru, it has 6 O at 1.93 to 1.99 Å, where Al had 6 O at 1.86 to 1.97 Å. At a charge of +2, with three unpaired electrons and 68% of the atoms' spin on one Ru, it has 6 O at 1.88 to 1.96 Å, where Al had 6 O at 1.86 to 1.97 Å. At a charge of −5, it has 3 O at 1.97 to 2.39 Å and 2 Al at 2.27 to 2.35 Å, where Al had 6 O at 1.86 to 1.97 Å (of which 3 O are now 2.47 to 3.00 Å away), and lies 0.9 Å off the site, and one O atom has moved 1.4 Å off its site.", "At a charge of −3 it can rearrange, but the best such structure that was found misses being stable by 0.36 eV where it comes nearest: it has 5 O at 2.04 to 2.30 Å and 1 Al at 2.46 Å, where Al had 6 O at 1.86 to 1.97 Å and 1 Al at 2.65 Å (of which 1 O is now 2.79 Å away), and lies 0.3 Å off the site, and one O atom has moved 1.2 Å away from the defect's site.", "The defect's own relaxation in HSE06 gained 0.11 eV at +3, 0.05 eV at +2, 0.05 eV at +1, 0.04 eV at 0, 0.04 eV at −1, 0.03 eV at −2, 0.04 eV at −3, 0.02 eV at −4 and 0.03 eV at −5.", "At a charge of −1 the defect can capture a hole from the valence-band top, which frees 4.36 eV. The atoms then move, by 0.9 amu^½ Å in mass-weighted distance, and give 1.07 eV to phonons, so the emission peaks at 3.29 eV. Of that relaxation, 0.50 eV is the correction for the cell's size, mostly for the ions' polarisation beyond it. The motion and its forces are only those within the cell. By the forces that set off that motion, the phonons' mean energy is 91 meV, and so the Huang–Rhys factor is 12. That makes the band 0.73 eV wide at half its height in the cold, and 0.76 eV at 300 K. The two states' parabolas cross 2.5 eV up, which is the classical barrier to capture without light. Any error in HSE06's gap passes into these energies. Stiff modes rule the phonons' mean energy, so the Huang–Rhys factor is a lower bound. This isn't the light of a transition within Ru's own d or f shells, which wasn't calculated. This hybrid's light, as it's calculated here, wasn't checked against measurement.", "Where Ru has a partly filled d or f shell, its levels are less sure, since its starting structures and spins come from semilocal functionals, and a hybrid too can misplace such a shell. At a charge of −5 the correction for the cell's size is 4.3 eV. It takes the charge as a point, and hasn't been tested here at so high a charge, so what rests on that state is less sure than usual.", "HSE06 often makes so wide a gap too narrow, by a few tenths of an eV or, in the widest, by over 2 eV, so levels may lie further from one edge or both than is given, and one just inside the true gap may be missed."], "on DD-RSH-CAM": ["Our DFT code then relaxed the perfect cell and nine of the defect's structures in DD-RSH-CAM, on the same lattice. The perfect cell's atoms hardly moved. The valence-band top and the gap of 9.99 eV are DD-RSH-CAM's by our DFT code for the crystal's own cell, whose atoms were relaxed likewise, but on a k-mesh and with its symmetry kept. That widened the gap by 0.01 eV. DD-RSH-CAM's share of exact exchange falls from 100% at short range to 32% at long range, which is the inverse of the crystal's electronic permittivity, and is half way between at 0.3 Å.", "At each structure's end our DFT code searched for a lower electronic state, with the net spin free. The atoms were held in that search, so it can miss a state that is lower only once they have moved. For the states that count it found none more than 0.03 eV lower.", "With r²SCAN, VASP also relaxed the states that are stable or nearly so in a larger supercell, of 190 atoms whose images lie 12.7 Å apart, and corrected them likewise. That changed their energies by +0.01 eV at +2, +0.01 eV at +1, −0.03 eV at 0, −0.07 eV at −1, −0.21 eV at −2, −0.18 eV at −3, +0.04 eV at −4 and −0.04 eV at −5. One more state was run in that cell, but at a charge of +3, a carrier that was held in the first cell didn't stay localised there by our test, which can be too strict, so its energy is less sure. DD-RSH-CAM wasn't run in that cell, and its energies at those charges are given the same changes. Any other charge takes the change of the nearest one that was repeated.", "As the Fermi level rises through the gap, the defect's charge goes from +3 to +2, then +1, then 0, then −1, then −2, then −5. (+3/+2) lies 0.25 eV above the valence-band top and 9.74 eV below the conduction-band bottom. (+2/+1) lies 2.37 eV above the valence-band top and 7.62 eV below the conduction-band bottom. (+1/0) lies 3.73 eV above the valence-band top and 6.26 eV below the conduction-band bottom. (0/−1) lies 5.56 eV above the valence-band top and 4.43 eV below the conduction-band bottom. (−1/−2) lies 9.07 eV above the valence-band top and 0.92 eV below the conduction-band bottom. (−2/−5) lies 9.23 eV above the valence-band top and 0.76 eV below the conduction-band bottom. It takes more than one electron at once (negative U), and there the charge −3 lies 0.70 eV higher and −4 lies 0.28 eV higher.", "Counting from the valence-band top, the study from r²SCAN's energies, in HSE06's gap of 8.1 eV, has (+2/+1) at 1.82 eV; (+1/0) at 2.99 eV; (0/−1) at 4.54 eV; (−1/−5) at 7.84 eV. That puts (+2/+1) 6.29 eV, (+1/0) 5.12 eV, (0/−1) 3.57 eV and (−1/−5) 0.27 eV below HSE06's conduction-band bottom.", "At a charge of −1, it has 6 O at 2.06 Å, where Al had 6 O at 1.86 to 1.97 Å. At a charge of 0, with one unpaired electron and 85% of the atoms' spin on one Ru, it has 6 O at 2.00 to 2.02 Å, where Al had 6 O at 1.86 to 1.97 Å. At a charge of −2, with one unpaired electron and 81% of the atoms' spin on one Ru, it has 6 O at 2.10 to 2.29 Å and 1 Al at 2.53 Å, where Al had 6 O at 1.86 to 1.97 Å and 1 Al at 2.65 Å. At a charge of +1, with two unpaired electrons and 81% of the atoms' spin on one Ru, it has 6 O at 1.93 to 1.98 Å, where Al had 6 O at 1.86 to 1.97 Å. At a charge of +2, with three unpaired electrons and 74% of the atoms' spin on one Ru, it has 6 O at 1.88 to 1.95 Å, where Al had 6 O at 1.86 to 1.97 Å.", "At a charge of −3 it can rearrange, but the best such structure that was found misses being stable by 0.70 eV where it comes nearest: it has 5 O at 2.04 to 2.29 Å and 1 Al at 2.48 Å, where Al had 6 O at 1.86 to 1.97 Å and 1 Al at 2.65 Å (of which 1 O is now 2.79 Å away), and lies 0.3 Å off the site, and one O atom has moved 1.2 Å away from the defect's site.", "The defect's own relaxation in DD-RSH-CAM gained 0.43 eV at +3, 0.10 eV at +2, 0.08 eV at +1, 0.05 eV at 0, 0.04 eV at −1, 0.03 eV at −2, 0.07 eV at −3, 0.10 eV at −4 and 0.11 eV at −5.", "At a charge of −1 the defect can capture a hole from the valence-band top, which frees 5.56 eV. The atoms then move, by 0.9 amu^½ Å in mass-weighted distance, and give 1.14 eV to phonons, so the emission peaks at 4.42 eV. Of that relaxation, 0.51 eV is the correction for the cell's size, mostly for the ions' polarisation beyond it. The motion and its forces are only those within the cell. By the forces that set off that motion, the phonons' mean energy is 93 meV, and so the Huang–Rhys factor is 12. That makes the band 0.77 eV wide at half its height in the cold, and 0.79 eV at 300 K. The two states' parabolas cross 4.3 eV up, which is the classical barrier to capture without light. Any error in DD-RSH-CAM's gap passes into these energies. Stiff modes rule the phonons' mean energy, so the Huang–Rhys factor is a lower bound. This isn't the light of a transition within Ru's own d or f shells, which wasn't calculated. This hybrid's light, as it's calculated here, wasn't checked against measurement.", "Where Ru has a partly filled d or f shell, its levels are less sure, since its starting structures and spins come from semilocal functionals, and a hybrid too can misplace such a shell. That near the valence-band top, and at so high a charge, (+3/+2) may not lie in the gap at all, given the error of the correction for the cell's size. At a charge of −5 the correction for the cell's size is 4.3 eV. It takes the charge as a point, and hasn't been tested here at so high a charge, so what rests on that state is less sure than usual.", "In the study in r²SCAN, the last hole at a charge of +3 is bound hardly more deeply, if at all, than one that traps itself in the perfect crystal, which gains 0.80 eV with its self-interaction avoided. So it may belong or pass to the host, and that charge may not be stable. In our tests on oxides of Zn, Cd or main-group metals, DD-RSH-CAM's gap was usually wider than the measured one, in nine of them by 0.7 eV on average. So this gap may be too wide, and levels may lie nearer one edge or both than is given.", "The search can miss holes that are trapped on separate anions, and the hybrid was given a further start for them only where its notes say so, on one choice of atoms. So a state with several holes may lie lower than any here, by some tenths of an eV or more, which would move or add levels on the valence band's side."]}, "run_times": ["HSE06 single point, with a search for lower states, in our DFT code (80 atoms): 145 s on 8 vCPUs (AMD EPYC).", "HSE06 relaxation, with a search for lower states, in our DFT code (80 atoms): 60 s on 8 vCPUs (AMD EPYC).", "HSE06 band edges of the host in our DFT code (10 atoms): 10 s on 16 vCPUs (AMD EPYC).", "HSE06 relaxation of the host's own cell in our DFT code (10 atoms): 27 s on 8 vCPUs (Intel Xeon).", "HSE06 band edges of the host in our DFT code (10 atoms): 23 s on 8 vCPUs (AMD EPYC).", "HSE06 relaxation, with a search for lower states, in our DFT code, 9 runs (80 atoms): 14 to 41 s each on one H200.", "DD-RSH-CAM single point, with a search for lower states, in our DFT code (80 atoms): 190 s on 8 vCPUs (AMD EPYC).", "DD-RSH-CAM relaxation, with a search for lower states, in our DFT code (80 atoms): 142 s on 8 vCPUs (AMD EPYC).", "DD-RSH-CAM band edges of the host in our DFT code (10 atoms): 16 s on 16 vCPUs (AMD EPYC).", "DD-RSH-CAM relaxation of the host's own cell in our DFT code (10 atoms): 128 s on 8 vCPUs (Intel Xeon).", "DD-RSH-CAM band edges of the host in our DFT code (10 atoms): 110 s on 8 vCPUs (Intel Xeon).", "DD-RSH-CAM relaxation, with a search for lower states, in our DFT code, 9 runs (80 atoms): 23 to 57 s each on one H200.", "HSE06 single point, with a search for lower states, in our DFT code (80 atoms): 18 s on one H200.", "DD-RSH-CAM single point, with a search for lower states, in our DFT code (80 atoms): 39 s on one H200.", "HSE06 single point of a reference in our DFT code, 2 runs (1 to 2 atoms): 11 to 45 s each on 8 vCPUs (AMD EPYC).", "r²SCAN single point, with a search for lower states, in our DFT code, 6 runs (80 atoms): 42 to 129 s each on 8 vCPUs (AMD EPYC, Intel Xeon).", "r²SCAN single point of a reference in our DFT code, 2 runs (1 to 2 atoms): 3 to 10 s each on 8 vCPUs (AMD EPYC).", "G₀W₀ of the host in our DFT code (10 atoms): 29 s on 16 vCPUs (Intel Xeon).", "G₀W₀ of a doped supercell in our DFT code, 3 runs (80 atoms): 37 to 58 s each on 16 vCPUs (AMD EPYC, Intel Xeon)."]}